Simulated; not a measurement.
{"formula": "Sr2CuAg2", "space_group": "C2/m", "property": "orbital make-up of the electronic states", "method": {"name": "r²SCAN, with Löwdin's projections of the states", "program": "our DFT code", "known_error": "In our tests on 61 crystals, our DFT code and VASP agreed within 0.05 eV on a centre and 1 point on a share nine times in ten, but another choice of orbitals often changes a share by 10 to 60% of itself, and typically moves a centre by 0.1 eV, or by 0.3 for an early metal's d and 0.7 for a metal's p."}, "notes": ["Our DFT code projects the states on free atoms' orbitals, made orthogonal by Löwdin's method, and our own script averages over energy, so counts and shares are approximate.", "A shell's centre is the mean energy of the middle 80% of its filled states, over all its element's atoms, and its marks are the means around their 10% and 90% points. Its count includes its share of the bonds, so a formally empty shell has one too.", "Energies are from the Fermi level, and states are counted down to −12 eV. A shell may have gaps between its marks, so its centre is a mean and needn't be a level. Weight in a distant band can pull a mark far out, and the centre too.", "Densities of states are of both spins, and are converged to about 5%, except beside narrow peaks and in dips. Those at the Fermi level are averaged over about 0.1 eV, so beside a steep edge they take in its tail.", "The empty d shell of Sr is projected on for the shares, and not for the counts.", "The d shell of Sr is wide enough to take in part of the neighbours' states, so its weight at the Fermi level can be too high."], "caution": "Some of these results are doubtful; see the notes after them.", "values": {"filled_shells": {"Cu 3d": {"electrons_per_atom": 9.9, "centre_eV": -2.65, "lower_mark_eV": -3.3, "upper_mark_eV": -2.3}, "Ag 4d": {"electrons_per_atom": 9.9, "centre_eV": -5.09, "lower_mark_eV": -5.6, "upper_mark_eV": -4.4}}, "states_at_the_fermi_level_per_eV_per_atom": 0.48, "mean_states_per_eV_per_atom_in_ranges_from_the_fermi_level": {"−1.5 to 0 eV": 0.34, "−0.3 to 0 eV": 0.39, "0 to 0.3 eV": 0.46, "0 to 1.5 eV": 0.67}, "shares_at_the_fermi_level_percent": {"Sr 4d": 52, "Ag 4d": 3, "Cu 3d": 3, "the rest": 43}, "states_at_the_fermi_level_per_eV_per_atom_of_its_element": {"Sr 4d": 0.63, "Cu 3d": 0.061, "Ag 4d": 0.031}}, "structure": {"cell": {"a": 11.578, "b": 4.469, "c": 11.877, "beta": 117.23}, "sites": [["Sr", "4i", 0.0884, 0, 0.3887], ["Sr", "4i", 0.3062, 0, 0.8578], ["Cu", "4i", 0.4166, 0, 0.1786], ["Ag", "4i", 0.0515, 0, 0.9152], ["Ag", "4i", 0.3785, 0, 0.3814]], "relaxed_in": "r²SCAN", "starting_structure": "a calculated one from the Alexandria database"}, "ground_state": {"method": "r²SCAN", "program": "our DFT code", "energy_above_hull_meV_per_atom": 41, "magnetic_order": "none"}, "notes_on_the_results": {"notes": ["Within 1.5 eV of the Fermi level the density of states, per eV and atom and averaged over about 0.1 eV, is highest (0.83) at the upper end of that range. Within 1.5 eV of the Fermi level it is lowest (0.25) at the lower end of that range.", "The rest of the states lies in shells that aren't named, such as most elements' outer s, or in no orbital, as between the atoms. At the Fermi level it is so large that the named shells are a poor description. Most metals' empty p shells aren't projected on, so their neighbours' counts and shares take in part of that weight."]}, "run_times": {"this_property": ["Our DFT code, r²SCAN single point with density of states, 2 runs (10 atoms, 9×9×9 k-mesh, 16×16×16 k-mesh for the density of states): 2.2 to 2.5 min each on 16 vCPUs (AMD EPYC).", "Of these, the runs added for the analysis of the shells (methods run: r²SCAN) used 35 vCPU-minutes.", "Of these, the runs added for the analysis of the Fermi level (methods run: r²SCAN) used 40 vCPU-minutes.", "A calculation may also rest on runs that weren't added for it."]}}